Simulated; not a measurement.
{"property": "capture of carriers at a defect's level", "host": "β-Ga₂O₃", "formula": "Ga2O3", "space_group": "C2/m", "defect": "F on a site of O next to Li on a site of Ga", "symbol": "F_O–Li_Ga", "level": "(0/-1)", "lies_on": "site 1 of Ga's 2 kinds (4 O at a mean 1.84 Å in the crystal) and site 1 of O's 3 kinds (3 Ga at a mean 1.91 Å in the crystal)", "series": ["Capture at the levels of F_O–Li_Ga in β-Ga₂O₃", "Capture at the (0/-1) level of F_O in β-Ga₂O₃, alone and with a neighbouring defect", "Capture at the (0/-1) level of Li_Ga in β-Ga₂O₃, alone and with a neighbouring defect"], "method": "Every value is calculated by DFT, and not measured, in our plane-wave PAW DFT code. Each is under its method's name: the screened hybrid HSE06; DD-r²SCAN, which is r²SCAN with a share of 1/ε∞ = 0.265 of unscreened exact exchange; the middle-range hybrid HISS; or plain r²SCAN, whose gap is too narrow. The cell has 170 sites, on r²SCAN's lattice, with one mean-value k-point and smooth cutoffs centred on 510 eV (HSE06 and HISS) and 570 eV (DD-r²SCAN and r²SCAN). Each charge's start came from a search of many sites, shapes and spins in r²SCAN and HSE06, on an earlier build. HSE06 relaxed those starts. To find two states that a downhill path joins, one charge's structure is then given the other charge and relaxed. Each method relaxed both states at those spins, and followed each along the line through the minima, with closed shells kept unpolarised. Lower electronic states were searched for at both minima's structures, and not at the other points. The points take a looser SCF tolerance than the default, which moved a test's energy by under 0.2 meV. Where the carrier leaves its orbital on the defect, the difference of the two curves is extended as a straight line. Levels have Kumagai and Oba's correction (Phys. Rev. B 89, 195205), and count from that method's own band edges. The ions beyond the cell are added, as a second vibration that a point charge displaces, to the relaxation energies, Huang–Rhys factors, light, barriers and cross-sections. Cross-sections follow Alkauskas, Yan and Van de Walle (Phys. Rev. B 90, 075202), on each method's anharmonic curves. All take HSE06's electron–phonon coupling with the bands within 26 meV of the edge, uncorrected for the cell's charge, and a point charge's Sommerfeld factor at HSE06's harmonic mean mass. That analysis is by our own code. There is no spin–orbit coupling, dispersion term, vibrational entropy or narrowing of the gap by vibrations.", "lab_check": {"result": "This kind missed most of the marks that were set before it was compared with measurements. Only its levels passed. The figures are HSE06's, mostly for Si, Ge and GaN, and no gate oxide or silicon nitride was checked.", "levels": "Passed in HSE06 and DD-r²SCAN, and missed in the other two. 55 of 57 were found, and missed by 0.13 eV on average (10% of the gap), and by up to 0.67. DD-r²SCAN's missed by 0.13, HISS's by 0.18 and r²SCAN's by 0.28. Differences within a host missed by 0.14 eV, which is 90% of their mean size, though those over 0.2 eV had the right sign in 93% of pairs. The only three in oxides (Ga₂O₃ and ZnO) were all about 0.4 eV too shallow (34 to 71% of their depth). HSE06's gaps of GaN and AlN are 8% too narrow, and the other hybrids' 5 to 16% too wide. Oxides' gaps may be further off.", "relaxation_energies": "Missed. 20 were too large by 0.17 eV on average (53% of the measured mean), as an offset and not a factor, and the other hybrids' were larger still. In GaN about 0.07 eV of that comes from how the measured ones are defined. Changes within a host were good to 28%, and those over 0.1 eV had the right sign in 96% of pairs. Ten phonon energies were 37% too low, largely as they leave out the ions beyond the cell.", "light": "Missed. All 16 energies were too low, by 0.45 eV on average (17%; DD-r²SCAN's missed by 12% and HISS's by 11%) and by up to 1.3 in ZnO, though changes over 0.2 eV within a host all had the right sign. Ten widths in GaN were within 11% on average, but their order was unreliable.", "cross_sections": "Missed badly. 30 of 44 got a value. The 16 that release under three times their relaxation energy were off by a median factor of 10, and by up to 10⁵. The other 14 were off by a median factor of about 6,000, and by up to 10¹⁰ or more, nearly all too low, as were all 7 at attractive centres.", "barriers": "Missed. The cross-sections' own had a value for only 11, which missed by 0.02 eV on average, or as much as their size. Of the 16 classical barriers on the curves, 8 were under 0.1 eV, and the rest were 0.12 to 2.3 eV. So a high barrier or a small cross-section here doesn't show that the real capture is slow."}, "known_error": "A random sample, of 69 levels of 25 defects, was repeated in HSE06 in a cell about twice as large, at one k-point. In gaps over 2 eV the levels moved by 0.3% of the gap on average, the relaxation energies by 1.5% of their mean and the barriers by 5% of theirs. In narrower gaps those were 1.3%, 7% and 27%, the last mostly in a few cases. Cross-sections typically moved under twofold, but at worst by over 10⁵ (in Ge). By the later, fuller set of those repeats, about one in nine distances between the minima, and one in seven Huang–Rhys factors, moved by 10% or more. Searching 26 crossings in all coordinates changed their barriers by about 20% of their mean, and lowered 5 by over 0.1 eV. In a small cell, VASP's HSE06 repeated 172 sums of the two relaxation energies to 0.3% of their mean in the wider gaps, and to 0.5% in the narrower. In one more it ended in another electronic state, and was 55% higher. A barrier that rests on an extended curve is rough. Searching 61 defects again, with three times the random moves, found a lower state at 7 of their 183 stable charges (4%).", "definitions": "Q is the mass-weighted distance along the straight line from the higher charge's minimum (x = 0) to the lower's (x = 1). A charge's relaxation energy is its energy at the other's structure above its own minimum. Its phonon energy is from the cell's curvature along Q about that minimum, and its Huang–Rhys factor counts the phonons in its relaxation. A barrier on the curves is the least classical energy at which the two states meet, with the carrier at its band's edge. Tunnelling or a crossing off the line can make a real activation energy far lower, and a repulsive centre's field adds to it. Marcus's is (released − λ)²/4λ, for the mean relaxation energy λ, where the two are within twofold. A capture is inverted if it releases more than the final charge's relaxation energy. Light's energies are vertical ones, between the level and that band's edge. They're given where they lie in the gap and both charges keep the carrier on the defect, and don't show that it glows. A width is at half height, for a Gaussian. It takes one vibration along the line for all those in the cell, and so is narrower than they would give wherever soft and stiff ones both take part. A cross-section is for direct capture by many phonons alone, into one final structure, and is the coefficient over √(3kT/m), with the density-of-states mass. It leaves out capture through excited or hydrogen-like states, other vibrations, Auger capture and light, so a real one can be far larger. The carrier is taken to be in its band, though many oxides trap holes by themselves. A host's atom between the sites, with an empty site beside it, has sometimes just swung aside by about 1 Å, with its bonds whole. A small v is a vacancy.", "notes_with_values_in_HSE06_unless_they_name_another_method": ["In this host HSE06 traps a hole with no defect, about 0.24 eV from its band's edge. So a defect binds one only by as much as its level is deeper than that.", "Some of these results are doubtful; see the notes after them."], "band_gap_eV": {"HSE06": 4.21, "DD-r²SCAN": 5.54, "HISS": 5.39, "r²SCAN": 3.02}, "level_above_valence_band_eV": {"HSE06": 1.34, "DD-r²SCAN": 2.15, "HISS": 1.97, "r²SCAN": 0.6}, "distance_between_the_minima_u½Å": {"HSE06": 2.34, "DD-r²SCAN": 2.41, "HISS": 2.46, "r²SCAN": 2.09}, "longest_move_of_an_atom_Å": {"HSE06": 0.22, "DD-r²SCAN": 0.19, "HISS": 0.18, "r²SCAN": 0.22}, "part_of_each_relaxation_energy_from_ions_beyond_the_cell_eV": 0.3, "states": [{"charge": 0, "net_spin_μB": 1, "structure_in_HSE06": "One F lies on a 3-fold site of O, with 1 Li at 1.94 Å, 2 Ga at 2.02 to 2.03 Å and 1 O at 2.57 Å. One Li lies on a 4-fold site of Ga, with 3 O at 1.82 to 1.95 Å and 1 F at 1.94 Å. Those two atoms are 1.94 Å apart.", "relaxation_is_a_rough_one_from_an_extended_curve_in": "r²SCAN", "relaxation_energy_eV": {"HSE06": 1.05, "DD-r²SCAN": 1.32, "HISS": 1.38, "r²SCAN": 0.74}, "phonon_energy_meV": {"HSE06": 37, "DD-r²SCAN": 38, "HISS": 38, "r²SCAN": 32}, "Huang_Rhys_factor": {"HSE06": 24.0, "DD-r²SCAN": 31.0, "HISS": 33.0, "r²SCAN": 17.0}}, {"charge": -1, "net_spin_μB": 0, "structure_in_HSE06": "One F lies on a 3-fold site of O, with 1 Li at 2.01 Å, 2 Ga at 2.01 Å and 1 O at 2.56 Å. One Li lies on a 4-fold site of Ga, with 3 O at 1.83 to 1.91 Å and 1 F at 2.01 Å. Those two atoms are 2.01 Å apart.", "relaxation_energy_eV": {"HSE06": 1.38, "DD-r²SCAN": 1.47, "HISS": 1.52, "r²SCAN": 1.15}, "phonon_energy_meV": {"HSE06": 42, "DD-r²SCAN": 44, "HISS": 44, "r²SCAN": 41}, "Huang_Rhys_factor": {"HSE06": 29.0, "DD-r²SCAN": 31.0, "HISS": 32.0, "r²SCAN": 25.0}}], "electron_capture": {"reaction": "F_O–Li_Ga(0) + e⁻ → F_O–Li_Ga(-1)", "centre": "neutral", "energy_released_eV": {"HSE06": 2.86, "DD-r²SCAN": 3.39, "HISS": 3.42, "r²SCAN": 2.42}, "Marcus's_barrier_eV": {"HSE06": 0.56, "DD-r²SCAN": 0.72, "HISS": 0.67, "r²SCAN": 0.58}, "emitted_light_eV": {"HSE06": 1.49, "DD-r²SCAN": 1.92, "HISS": 1.9, "r²SCAN": 1.28}, "its_width_at_0_K_eV": {"HSE06": 0.62, "DD-r²SCAN": 0.63, "HISS": 0.64, "r²SCAN": 0.61}, "absorbed_light_that_frees_the_carrier_eV": {"HSE06": 3.92, "DD-r²SCAN": 4.71, "HISS": 4.81}, "doubts_on_the_cross_section": "The coupling along the line is very weak, as it is where symmetry forbids it, so other vibrations, or a band just past the edge, may carry the capture. With the coupling at F_O–Li_Ga(-1) instead, HSE06 gives 4.3e-22 cm², though that coupling may be another orbital's.", "direct_multiphonon_cross_section_at_300_K_cm²": {"HSE06": 1.8e-24, "DD-r²SCAN": "under 1e-24", "HISS": "under 1e-24", "r²SCAN": 1.2e-23}, "in_HSE06": {"coupling_eV_per_u½Å": 0.0001, "coupling_taken_at": "F_O–Li_Ga(0)", "Sommerfeld_factor_at_300_K": 1.0, "coefficient_at_300_K_cm³_per_s": 4.1e-17, "cross_section_cm²": {"150 K": "under 1e-24", "450 K": 1e-23}, "its_activation_energy_near_300_K_eV": 0.1}}, "hole_capture": {"reaction": "F_O–Li_Ga(-1) + h⁺ → F_O–Li_Ga(0)", "centre": "attractive", "energy_released_eV": {"HSE06": 1.34, "DD-r²SCAN": 2.15, "HISS": 1.97, "r²SCAN": 0.6}, "barrier_rests_on_an_extended_curve_in": "HSE06, DD-r²SCAN, HISS and r²SCAN", "barrier_on_the_curves_eV": {"HSE06": 0.01, "HISS": 0.07, "r²SCAN": 0.01}, "Marcus's_barrier_eV": {"HSE06": 0.0, "DD-r²SCAN": 0.1, "HISS": 0.05, "r²SCAN": 0.03}, "emitted_light_eV": {"HSE06": 0.29, "DD-r²SCAN": 0.83, "HISS": 0.58}, "its_width_at_0_K_eV": {"DD-r²SCAN": 0.57}, "absorbed_light_that_frees_the_carrier_eV": {"HSE06": 2.72, "DD-r²SCAN": 3.62, "HISS": 3.49, "r²SCAN": 1.75}, "doubts_on_the_cross_section": "A value over 1.1e-14 cm² passes what s-wave scattering allows at 300 K, so it only shows that the capture is very fast.", "direct_multiphonon_cross_section_at_300_K_cm²": {"HSE06": 1.9e-13, "DD-r²SCAN": 5.5e-15, "HISS": 4.2e-14, "r²SCAN": 1.7e-13}, "its_range_among_the_hybrids_in_decades": 1.5, "in_HSE06": {"coupling_eV_per_u½Å": 0.019, "coupling_taken_at": "F_O–Li_Ga(0)", "Sommerfeld_factor_at_300_K": 28.0, "coefficient_at_300_K_cm³_per_s": 1.2e-06, "cross_section_cm²": {"150 K": 3.9e-13, "450 K": 1.2e-13}, "its_activation_energy_near_300_K_eV": -0.03}}, "agreement_between_methods": {"the_level_lies": {"in the gap's lower half": "HSE06, DD-r²SCAN, HISS and r²SCAN"}, "the_lower_barrier_on_the_curves_is": {"the hole's": "HSE06, DD-r²SCAN, HISS and r²SCAN"}, "the_electron's_capture_is": {"inverted": "HSE06, DD-r²SCAN, HISS and r²SCAN"}, "the_hole's_capture_is": {"inverted": "HSE06, DD-r²SCAN and HISS", "not inverted": "r²SCAN"}, "range_of_λ_among_the_hybrids_as_percent_of_its_mean": 17}, "atoms_in_HSE06": {"orbital_that_takes_the_carrier": "By Löwdin's projections at x = 0.5 and one k-point, which can make like atoms differ, it has 73% on O3 (mostly p) and 11% on O4 (mostly p), and 2% on the half of the atoms that is furthest from the defect.", "columns": "atom | place at x = 0, in Å from the defect's middle | move to x = 1, in Å | moments at x = 0 and 1, in μB | Bader charges likewise", "nearest_atoms": ["F1 | 0.19 0.04 0.95 | 0.00 -0.01 0.02 | 0.00 0.00 | -0.82 -0.81", "Li1 | -0.19 -0.04 -0.95 | -0.10 0.08 -0.04 | 0.01 0.00 | 0.89 0.89", "O1 | -1.28 -1.48 -1.15 | -0.01 -0.01 0.00 | 0.00 0.00 | -1.37 -1.37", "O2 | 1.17 0.04 -2.24 | -0.01 0.00 -0.01 | 0.00 0.00 | -1.37 -1.37", "O3 | -1.24 1.57 -1.22 | -0.06 -0.01 0.07 | 0.79 0.00 | -0.81 -1.37", "Ga1 | -0.15 1.61 2.18 | -0.01 0.01 -0.03 | 0.00 0.00 | 2.07 2.07", "Ga2 | -0.16 -1.55 2.15 | 0.00 0.01 0.00 | 0.00 0.00 | 2.07 2.07", "Ga3 | -0.18 3.10 -0.84 | -0.10 -0.10 -0.02 | 0.01 0.00 | 1.98 1.97", "O4 | -0.69 1.57 -3.70 | 0.05 0.00 -0.22 | 0.11 0.00 | -1.28 -1.34", "O5 | -0.66 -1.48 -3.91 | 0.00 0.00 -0.01 | 0.00 0.00 | -1.33 -1.34", "Ga4 | -3.23 1.55 -1.49 | 0.13 0.00 0.05 | 0.01 0.00 | 2.04 2.04", "O6 | -3.01 3.09 -2.87 | 0.01 0.03 -0.02 | 0.00 0.00 | -1.35 -1.35", "O7 | -5.08 1.57 -2.15 | 0.06 0.00 0.00 | 0.00 0.00 | -1.35 -1.34"]}, "curves_in_HSE06": {"columns": "x | Q in u½Å | the cell's energy in eV above its own minimum, of F_O–Li_Ga(0) | of F_O–Li_Ga(-1). Brackets mark a point that the curve leaves out, as one charge's electrons are changing their state there or before it, and a dash one that wasn't obtained.", "points": ["-1.70 | -3.97 | 2.608 | (6.775)", "-1.25 | -2.93 | 1.404 | 5.011", "-0.82 | -1.92 | 0.602 | 3.404", "-0.40 | -0.94 | 0.142 | 2.063", "0.00 | 0.00 | 0.000 | 1.080", "0.25 | 0.59 | 0.055 | 0.618", "0.50 | 1.17 | 0.219 | 0.280", "0.75 | 1.76 | 0.483 | 0.071", "1.00 | 2.34 | (0.757) | 0.000", "1.35 | 3.17 | (1.030) | 0.150", "1.70 | 3.98 | – | 0.615", "2.04 | 4.78 | – | 1.419", "2.38 | 5.59 | – | 2.624"]}, "host_crystal": {"primitive_cell_Å": ["0.0000 3.0398 0.0000", "-1.3888 0.0000 5.6410", "6.1283 -1.5199 0.0022"], "supercell_matrix": [[-2, -2, -1], [-4, 1, 0], [1, -1, -2]], "nearest_image_Å": 12.6, "means_over_directions_in_r²SCAN": {"optical_permittivity": 3.78, "static_permittivity": 11.0, "mean_longitudinal_optical_phonon_meV": 80}, "masses_of_one_band_and_valley_in_HSE06": {"electron": {"density_of_states": 0.27, "harmonic_mean": 0.27}, "hole": {"density_of_states": 3.7, "harmonic_mean": 3.6}}}, "notes_on_the_results": {"notes_with_values_in_HSE06_unless_they_name_another_method": ["In HSE06 the carrier changes its orbital on the defect between the minima. The curves keep to one orbital, so barriers beyond that change are less sure."]}, "run_times": ["HSE06 relaxation and search for lower electronic states in our DFT code, 3 runs (170 atoms): 23 to 28 s each on one H100.", "HSE06 in our DFT code: both charges' relaxations, the points of both curves, and the searches for lower electronic states (170 atoms): 247 s on one H100.", "HSE06 relaxation of the perfect supercell, and band edges in the primitive cell, in our DFT code (170 atoms): 19 s on one H200.", "HSE06 electron–phonon couplings with the band edges in our DFT code (170 atoms): 174 s on one H100.", "DD-r²SCAN in our DFT code: both charges' relaxations, the points of both curves, and the searches for lower electronic states (170 atoms): 294 s on one H100.", "DD-r²SCAN relaxation of the perfect supercell, and band edges in the primitive cell, in our DFT code (170 atoms): 23 s on one H200.", "HISS in our DFT code: both charges' relaxations, the points of both curves, and the searches for lower electronic states (170 atoms): 306 s on one H100.", "HISS relaxation of the perfect supercell, and band edges in the primitive cell, in our DFT code (170 atoms): 51 s on one H200.", "r²SCAN in our DFT code: both charges' relaxations, the points of both curves, and the searches for lower electronic states (170 atoms): 1,057 s on 32 vCPUs (Intel Xeon 6975P-C).", "r²SCAN relaxation of the perfect supercell, and band edges in the primitive cell, in our DFT code (170 atoms): 30 s on 32 vCPUs (AMD EPYC)."]}